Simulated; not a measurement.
{"subject": "A step of wet etching: the Si–N bond of Si(OH)₃–NHSiH₃, attacked in water by two HF, with 3 further water molecules", "context": "The cluster is a free molecule that stands for one site of silicon nitride, with no lattice to hold it. The etchant is met in concentrated HF. Clusters and etchants are crossed systematically, so this needn't be a workable etch, and one step's rate isn't a film's etch rate.", "cluster_smiles": "O[Si:1](O)(O)[NH:2][SiH3]", "etchant_smiles": "[FH:3].F", "numbered_atoms": "1 is the centre, 2 leaves it, and 3 or an atom like it attacks. Protons on N, O, S and halogens are free to move, so the names are of the starting forms.", "total_charge": 0, "method": {"search": "A learned potential (OrbMol-v2), with a correction for the solvent that we fitted to DFT, searched at random for the complexes, intermediates and saddles, with protons passing directly or by way of the other molecules. It kept only paths on which the named etchant breaks the named bond, though a water may bind the centre too, and which leave the cluster's other bonds whole. So an attack by another of the molecules, on another bond or on a capping group may be faster. Most of that search ran on a quicker network that we taught to copy the potential, which then refined the lowest. All structures are closed shells, so no path by way of radicals, or of the solid's own electrons and holes, was searched.", "structures_and_vibrations": "B3LYP-D4 in PySCF, in a C-PCM continuum of water with SMD's radii (but at least 2 Å for metals), then converged the lowest candidates, followed each saddle downhill to both its ends by relaxations in short steps, and gave the vibrations, by differences of its forces. Its basis is def2-SVP on H to F, and def2-TZVP on heavier atoms without the main groups' f functions, with diffuse functions on N, chalcogens and halogens. Every structure, vibration and energy here is from DFT or beyond. ", "energies": "Final energies are single points by PySCF, in the def2-TZVPD basis with density fitting, in SMD's continuum of water at 25 °C, with SMD18's radii for Br and I and at least 2 Å for each metal. Elements past Kr have def2's scalar-relativistic core potentials, and there is no other relativity, no spin–orbit coupling and no counterpoise correction. The second continuum is C-PCM, with 1.2 times the van der Waals radii (1.32 Å for H, and at least 2.4 Å for metals) and no surface tensions. The values in a vacuum are on the same structures. There most ions with two or more negative charges don't bind their last electrons, which only the basis holds in. CCSD(T) is a composite estimate of its basis limit in a vacuum, with ωB97M-V's solvation energy added: Hartree–Fock in quadruple zeta, MP2's correlation extrapolated from triple and quadruple zeta (both by PySCF), and Psi4's DLPNO-CCSD(T) less its local MP2 in triple zeta, with its normal cut-offs, but for a tight one on pairs and looser ones on triples. The bases are jun-cc-pV(n+d)Z for H, B to F and Al to Cl, cc-pwCVnZ for the d block, and aug-cc-pwCVnZ less its highest diffuse shell for the heavier p block, with core potentials from Cu on. The d block's outer cores and the heavier p block's d shells are correlated, and other cores are frozen. On 14 small reactions of ours, the local approximation was 0.014 eV (0.6% of their mean size) from canonical CCSD(T) on average, and at most 0.04 eV (3%), and bound every complex a little too weakly.", "charges_and_bond_orders": "Charges, Wiberg's bond orders (both in intrinsic atomic orbitals) and frontier levels are ωB97M-V's in SMD. Atoms are numbered by their lines in that point's own structure, and angles are in degrees.", "free_energies": "A free energy adds to each method's energy the zero-point and thermal terms of a rigid rotor and harmonic oscillator, with Grimme's free-rotor entropy for soft modes, at 1 mol/L. Each state is the lowest arrangement that was found for it, with no symmetry number or entropy of conformers, so values are for one bond. Changes of conformer and of hydrogen bonds, the moves of protons away from an intermediate's centre or within the reactants' and products' complexes, and a metal's uptake of water are all taken to be fast.", "barriers_and_rates": "The barrier is the largest rise in free energy along the path, from the separate reactants, their complex, or any intermediate that is reached before that rise's top. B3LYP-D4, with estimated thermal terms, judges which minima off the path are so reached. But where such a minimum seemed deep enough to raise the barrier, and its way in lay within about 30 kJ/mol of that top, ωB97M-V at 25 °C settles it for all methods. Every method's barrier is along the path that is lowest by ωB97M-V, which needn't be its own lowest. Rates are Eyring's, with no tunnelling or recrossing. The continuum is that of pure water at 25 °C at every temperature, which is a rough stand-in for a hot or concentrated bath, and its own entropy is counted in the energy. Bringing molecules together costs a gas's entropy here, so a barrier from the separate reactants probably grows too fast with temperature, by roughly 15 kJ/mol in 100 K, and these rates give no reliable activation energy."}, "known_errors": "These calculations missed their check against measurements, in every method. On 31 measured rates of molecules in water, ωB97M-V's barriers are 13 kJ/mol (17%) off on average, which is over a hundredfold in rate. It orders 49 of 53 clearly different pairs of molecules' rates rightly, but its differences are about as far off as the measured ones are large. Against 19 etch rates of Si, Ge and their compounds, each taken as one site's barrier, it's 27 kJ/mol (30%) off, and orders only 16 of 21 clear pairs rightly, so it doesn't predict selectivities. Its 22 activation energies are 30 kJ/mol (51%) too low on average. No molecule tested an oxidation, fluoride's attack on Si, or any bond of Si or Ge but Si–O, and nothing tested HfO₂, ZrO₂, a low-k film or any III–V compound but AlN. For Si–N bonds, ωB97M-V's barriers are 38 kJ/mol (40%) too low on average against six etch rates of silicon nitride, and they wrongly make it faster than silica in dilute HF. In our own tests, three new searches in place of the one, with an earlier and less thorough way of following them up, moved 102 barriers by 4 kJ/mol (6%) on average, 13 of them by over 10, and by at most 26. Converging and vibrating the structures again in a triple-zeta basis on every atom moved 21 smaller cases' barriers by 1.2 kJ/mol (1.4%) on average, and by at most 4. The forces leave out the grid's response. Adding it, on a finer grid, moved 34 structures' free energies by 0.3 kJ/mol on average (0.4% of a typical barrier), and by at most 3.", "separate_reactants": {"about": "The zero of every level is the cluster alone at 1 mol/L, and the etchant together with its waters at 1 mol/L, each in the continuum. That leaves out the coming together of HF and HF from a dilute bath, whose free energy is +4 kJ/mol by ωB97M-V at 1 mol/L, from three waters round each.", "cluster": {"centre": "Si2", "centre's_charge": 1.91, "centre's_neighbours": [{"atoms": "Si2–N5", "group": "NH(Si), which leaves", "length_ang": 1.702, "bond_order": 0.78, "charge": -1.22, "hydrogen_bonds_accepted": 0}, {"atoms": "Si2–O1", "group": "OH", "length_ang": 1.643, "bond_order": 0.74, "charge": -0.91, "hydrogen_bonds_accepted": 0, "angle_from_the_leaving_atom": 114}, {"atoms": "Si2–O3", "group": "OH", "length_ang": 1.643, "bond_order": 0.74, "charge": -0.91, "hydrogen_bonds_accepted": 0, "angle_from_the_leaving_atom": 103}, {"atoms": "Si2–O4", "group": "OH", "length_ang": 1.643, "bond_order": 0.74, "charge": -0.91, "hydrogen_bonds_accepted": 0, "angle_from_the_leaving_atom": 115}], "highest_filled_eV": -9.897, "lowest_empty_eV": 0.642}, "etchant_with_its_waters": {"molecules": "2 HF + 3 H₂O", "highest_filled_eV": -11.835}}, "mechanism": "associative: the centre takes a new group, and the bond breaks afterwards", "lowest_path_found": [{"point": "the reactants' complex", "molecules": "Si₂H₈NO₃⁺ + HF₂⁻ + 3 H₂O", "free_energy_at_25_C_kJ_per_mol": {"ωB97M-V": 20.7, "PBE0-D3(BJ)": 15.9, "r²SCAN-D4": 13.9, "LC-ωPBE-D3(BJ)": 19.7, "ωB97M-V in C-PCM": 22.0}, "energy_without_thermal_terms_by_ωB97M-V_kJ_per_mol": -41.2, "centre": "Si2", "centre's_charge": 1.92, "centre's_neighbours": [{"atoms": "Si2–N5", "group": "NH₂(Si), which leaves", "length_ang": 1.834, "bond_order": 0.53, "charge": -0.99, "hydrogen_bonds_accepted": 0}, {"atoms": "Si2–O1", "group": "OH", "length_ang": 1.611, "bond_order": 0.82, "charge": -0.93, "hydrogen_bonds_accepted": 0, "angle_from_the_leaving_atom": 106}, {"atoms": "Si2–O3", "group": "OH", "length_ang": 1.608, "bond_order": 0.82, "charge": -0.93, "hydrogen_bonds_accepted": 0, "angle_from_the_leaving_atom": 108}, {"atoms": "Si2–O4", "group": "OH", "length_ang": 1.62, "bond_order": 0.8, "charge": -0.92, "hydrogen_bonds_accepted": 0, "angle_from_the_leaving_atom": 105}], "imaginary_modes_counted_as_real_per_cm": ["14i"]}, {"point": "saddle 1", "what": "Between the two ends of its descents, Si2–F7 forms and H22 moves from F7 to F8.", "unstable_mode_per_cm": "174i", "that_mode_mostly_changes": ["Si2–F7"], "free_energy_at_25_C_kJ_per_mol": {"ωB97M-V": 32.3, "PBE0-D3(BJ)": 38.1, "r²SCAN-D4": 28.4, "LC-ωPBE-D3(BJ)": 38.4, "ωB97M-V in C-PCM": 34.5}, "energy_without_thermal_terms_by_ωB97M-V_kJ_per_mol": -37.6, "centre": "Si2", "centre's_charge": 1.89, "centre's_neighbours": [{"atoms": "Si2–N5", "group": "NH₂(Si), which leaves", "length_ang": 1.875, "bond_order": 0.5, "charge": -0.94, "hydrogen_bonds_accepted": 0}, {"atoms": "Si2–O1", "group": "OH", "length_ang": 1.619, "bond_order": 0.78, "charge": -0.92, "hydrogen_bonds_accepted": 0, "angle_from_the_leaving_atom": 96}, {"atoms": "Si2–O3", "group": "OH", "length_ang": 1.635, "bond_order": 0.77, "charge": -0.91, "hydrogen_bonds_accepted": 0, "angle_from_the_leaving_atom": 95}, {"atoms": "Si2–O4", "group": "OH", "length_ang": 1.615, "bond_order": 0.8, "charge": -0.94, "hydrogen_bonds_accepted": 0, "angle_from_the_leaving_atom": 98}, {"atoms": "Si2–F7", "group": "F", "length_ang": 2.327, "bond_order": 0.17, "charge": -0.59, "hydrogen_bonds_accepted": 1, "angle_from_the_leaving_atom": 173}], "other_changing_bonds": [{"atoms": "F7–H22", "length_ang": 1.156, "bond_order": 0.39}, {"atoms": "F8–H22", "length_ang": 1.126, "bond_order": 0.42}]}, {"point": "intermediate 1", "what": "an adduct", "molecules": "Si₂H₈NO₃F + HF + 3 H₂O", "free_energy_at_25_C_kJ_per_mol": {"ωB97M-V": -9.5, "PBE0-D3(BJ)": -3.5, "r²SCAN-D4": -11.4, "LC-ωPBE-D3(BJ)": -5.5, "ωB97M-V in C-PCM": -6.6}, "energy_without_thermal_terms_by_ωB97M-V_kJ_per_mol": -91.0, "centre": "Si2", "centre's_charge": 1.9, "centre's_neighbours": [{"atoms": "Si2–N5", "group": "NH₂(Si), which leaves", "length_ang": 1.989, "bond_order": 0.4, "charge": -0.94, "hydrogen_bonds_accepted": 0}, {"atoms": "Si2–O1", "group": "OH", "length_ang": 1.661, "bond_order": 0.71, "charge": -0.91, "hydrogen_bonds_accepted": 1, "angle_from_the_leaving_atom": 88}, {"atoms": "Si2–O3", "group": "OH", "length_ang": 1.682, "bond_order": 0.68, "charge": -0.89, "hydrogen_bonds_accepted": 1, "angle_from_the_leaving_atom": 86}, {"atoms": "Si2–O4", "group": "OH", "length_ang": 1.666, "bond_order": 0.71, "charge": -0.91, "hydrogen_bonds_accepted": 0, "angle_from_the_leaving_atom": 85}, {"atoms": "Si2–F7", "group": "F", "length_ang": 1.7, "bond_order": 0.52, "charge": -0.64, "hydrogen_bonds_accepted": 0, "angle_from_the_leaving_atom": 177}]}, {"point": "saddle 2", "what": "Between the two ends of its descents, Si2–N5 breaks.", "unstable_mode_per_cm": "72i", "that_mode_mostly_changes": ["Si2–N5"], "free_energy_at_25_C_kJ_per_mol": {"ωB97M-V": -2.5, "PBE0-D3(BJ)": 4.9, "r²SCAN-D4": -6.3, "LC-ωPBE-D3(BJ)": 7.1, "ωB97M-V in C-PCM": -0.6}, "energy_without_thermal_terms_by_ωB97M-V_kJ_per_mol": -72.2, "centre": "Si2", "centre's_charge": 1.96, "centre's_neighbours": [{"atoms": "Si2–N5", "group": "NH₂(Si), which leaves", "length_ang": 2.641, "bond_order": 0.14, "charge": -1.0, "hydrogen_bonds_accepted": 0}, {"atoms": "Si2–O1", "group": "OH", "length_ang": 1.622, "bond_order": 0.78, "charge": -0.9, "hydrogen_bonds_accepted": 1, "angle_from_the_leaving_atom": 84}, {"atoms": "Si2–O3", "group": "OH", "length_ang": 1.652, "bond_order": 0.7, "charge": -0.88, "hydrogen_bonds_accepted": 1, "angle_from_the_leaving_atom": 76}, {"atoms": "Si2–O4", "group": "OH", "length_ang": 1.633, "bond_order": 0.77, "charge": -0.9, "hydrogen_bonds_accepted": 0, "angle_from_the_leaving_atom": 81}, {"atoms": "Si2–F7", "group": "F", "length_ang": 1.633, "bond_order": 0.58, "charge": -0.61, "hydrogen_bonds_accepted": 0, "angle_from_the_leaving_atom": 176}]}, {"point": "the products' complex", "molecules": "SiH₃O₃F₂⁻ + SiH₆N⁺ + 3 H₂O", "free_energy_at_25_C_kJ_per_mol": {"ωB97M-V": -58.9, "PBE0-D3(BJ)": -49.1, "r²SCAN-D4": -59.9, "LC-ωPBE-D3(BJ)": -50.7, "ωB97M-V in C-PCM": -55.8}, "energy_without_thermal_terms_by_ωB97M-V_kJ_per_mol": -139.1, "centre": "Si2", "centre's_charge": 1.95, "centre's_neighbours": [{"atoms": "Si2–N5", "group": "NH₃(Si), which leaves", "length_ang": 3.747, "bond_order": 0, "charge": -0.8, "hydrogen_bonds_accepted": 0}, {"atoms": "Si2–O1", "group": "OH", "length_ang": 1.667, "bond_order": 0.72, "charge": -0.92, "hydrogen_bonds_accepted": 0}, {"atoms": "Si2–O3", "group": "OH", "length_ang": 1.682, "bond_order": 0.67, "charge": -0.89, "hydrogen_bonds_accepted": 1}, {"atoms": "Si2–O4", "group": "OH", "length_ang": 1.684, "bond_order": 0.67, "charge": -0.89, "hydrogen_bonds_accepted": 1}, {"atoms": "Si2–F7", "group": "F", "length_ang": 1.708, "bond_order": 0.48, "charge": -0.64, "hydrogen_bonds_accepted": 0}, {"atoms": "Si2–F8", "group": "F", "length_ang": 1.743, "bond_order": 0.46, "charge": -0.63, "hydrogen_bonds_accepted": 1}]}], "barrier": {"at_25_C_kJ_per_mol": {"ωB97M-V": 32.3, "PBE0-D3(BJ)": 38.1, "r²SCAN-D4": 28.4, "LC-ωPBE-D3(BJ)": 38.4, "ωB97M-V in C-PCM": 34.5}, "range_over_the_methods_kJ_per_mol": 10.0, "that_range_as_percent_of_ωB97M-V's_barrier": 31, "by_ωB97M-V_it_runs": "from the separate reactants to saddle 1", "its_parts_by_ωB97M-V_kJ_per_mol": {"energy_in_a_vacuum": -30.3, "the_continuum": -7.3, "zero_point_energy": 13.9, "thermal_enthalpy": -2.3, "minus_T_times_entropy": 58.3}, "the_same_rise_by_the_structures'_B3LYP-D4_kJ_per_mol": 38.7}, "rates": [{"celsius": 25, "barrier_by_ωB97M-V_kJ_per_mol": 32.3, "log10_of_the_rate_per_second_with_1_mol_per_L_of_etchant_with_its_parts_together": {"ωB97M-V": 7.1, "PBE0-D3(BJ)": 6.1, "r²SCAN-D4": 7.8, "LC-ωPBE-D3(BJ)": 6.1, "ωB97M-V in C-PCM": 6.8}}, {"celsius": 80, "barrier_by_ωB97M-V_kJ_per_mol": 43.3, "log10_of_the_rate_per_second_with_1_mol_per_L_of_etchant_with_its_parts_together": {"ωB97M-V": 6.5, "PBE0-D3(BJ)": 5.6, "r²SCAN-D4": 7.0, "LC-ωPBE-D3(BJ)": 5.6, "ωB97M-V in C-PCM": 6.2}}], "net_reaction": {"about": "That bond's reaction with the neutral reagent, between separate molecules in the continuum with no explicit water, each at 1 mol/L but for water, which is pure. Against eight measured equilibria, ωB97M-V's net reactions are 28 kJ/mol (109%) too favourable for the four in which HF replaces a borate's OH, and 6 (47%) off on average for the rest. Against the NBS tables (Wagman et al., J. Phys. Chem. Ref. Data 11, Suppl. 2, 1982), ωB97M-V in SMD hydrates a lone HF 14 kJ/mol (43%) too weakly, and a water 4 kJ/mol (16%) too strongly, which by itself makes the side with HF too high.", "smiles": "F + O[Si](O)(O)N[SiH3] >> N[SiH3] + O[Si](O)(O)F", "free_energy_at_25_C_kJ_per_mol": {"ωB97M-V": -71.6, "PBE0-D3(BJ)": -68.0, "r²SCAN-D4": -76.7, "LC-ωPBE-D3(BJ)": -66.6, "CCSD(T)": -71.5, "ωB97M-V in C-PCM": -73.3}, "energy_without_thermal_terms_by_ωB97M-V_kJ_per_mol": -62.4}, "starts_in_the_search": 9119, "series": ["Si–NHSiH₃, with NH₂ or OH on the centre, in which what changes is the number of OH groups on the centre", "Si–NHSiH₃, with OH or F on the centre, in which what changes is the number of F groups on the centre", "Si(OH)–NHSiH₃, with OH or NHSiH₃ on the centre, in which what changes is the number of NHSiH₃ groups on the centre", "Si(OH)₃ bound to N, in which what changes is the group that leaves", "Si(OH)₃ bound to SiH₃ through a bridge, in which what changes is the bridge", "Si(OH)₃–NHSiH₃ with each etchant"], "structures_ang": {"the separate cluster": ["O 0.000 -0.064 -2.437", "Si -0.489 0.270 -0.905", "O 0.130 1.678 -0.326", "O -2.114 0.338 -1.137", "N 0.019 -0.865 0.258", "Si 0.918 -0.615 1.723", "H 0.947 -0.204 -2.588", "H -0.049 2.507 -0.793", "H -2.675 0.465 -0.358", "H -0.240 -1.836 0.075", "H 2.266 -0.049 1.460", "H 1.068 -1.937 2.377", "H 0.219 0.311 2.650"], "the reactants' complex": ["O -0.222 -0.402 2.421", "Si -0.684 0.337 1.066", "O -0.682 1.922 1.335", "O -2.081 -0.143 0.400", "N 0.600 -0.035 -0.190", "Si 2.338 0.422 0.130", "F -2.080 -2.613 -0.600", "F 0.210 -2.757 -0.440", "O -1.127 3.440 -0.785", "O -0.305 1.403 -2.484", "O 0.574 -2.913 2.201", "H 0.046 -1.370 2.410", "H -0.873 2.550 0.576", "H -2.185 -1.057 0.040", "H 0.552 -1.068 -0.385", "H 2.356 1.881 0.343", "H 3.092 0.024 -1.074", "H 2.757 -0.328 1.327", "H -0.516 4.192 -0.838", "H 0.297 0.417 -1.089", "H -0.835 2.819 -1.493", "H -1.018 -2.730 -0.553", "H -1.026 0.976 -2.974", "H 0.369 1.606 -3.152", "H 0.475 -3.008 1.223", "H -0.035 -3.563 2.585"], "saddle 1": ["O 0.743 -1.098 -0.314", "Si 0.125 -0.252 -1.548", "O -0.171 -1.010 -2.966", "O -0.659 1.127 -1.242", "N 1.751 0.494 -2.111", "Si 2.876 1.053 -0.777", "F -1.885 -1.324 -1.070", "F -2.952 -1.167 0.941", "O -0.514 -1.566 2.011", "O -2.079 1.465 0.958", "O 0.008 1.058 2.731", "H 0.235 -1.327 0.508", "H -1.001 -1.511 -2.993", "H -1.233 1.241 -0.426", "H 2.248 -0.185 -2.706", "H 2.038 1.676 0.260", "H 3.787 2.031 -1.406", "H 3.598 -0.141 -0.308", "H -1.475 -1.545 1.798", "H 1.547 1.280 -2.744", "H -0.352 -2.402 2.474", "H -2.447 -1.254 -0.062", "H -2.545 0.609 1.056", "H -1.368 1.427 1.642", "H -0.184 1.238 3.663", "H -0.091 0.084 2.631"], "intermediate 1": ["O -0.302 -0.800 -0.561", "Si -1.258 0.491 -0.140", "O -0.478 1.950 0.163", "O -2.854 0.263 0.279", "N -0.877 0.053 1.762", "Si -1.645 -1.436 2.442", "F -1.633 0.919 -1.742", "F 2.515 1.298 -2.369", "O 2.126 -1.153 0.690", "O 0.853 -0.804 -3.016", "O 2.284 1.475 0.013", "H -0.010 -0.828 -1.508", "H -0.549 2.586 -0.565", "H -3.485 0.371 -0.447", "H -1.176 0.865 2.315", "H -0.748 -1.945 3.503", "H -1.789 -2.436 1.369", "H -2.947 -1.039 3.010", "H 0.289 -0.560 -3.766", "H 0.141 0.021 1.889", "H 2.723 -1.721 0.180", "H 2.343 0.535 0.333", "H 1.260 -1.191 0.218", "H 1.449 -0.034 -2.886", "H 1.344 1.729 0.170", "H 2.421 1.390 -1.336"], "saddle 2": ["O -0.584 -1.514 0.833", "Si -1.297 -0.152 1.352", "O -0.291 1.153 1.475", "O -2.867 0.110 0.988", "N -0.995 0.651 -1.145", "Si -1.052 2.399 -1.289", "F -1.497 -0.527 2.929", "F 2.072 -0.108 -1.706", "O 2.017 -1.830 1.898", "O 0.421 -2.297 -1.500", "O 2.274 0.522 0.582", "H -0.311 -1.718 -0.104", "H -0.207 1.545 2.359", "H -3.109 0.301 0.072", "H -1.670 0.154 -1.732", "H 0.250 2.945 -0.850", "H -2.150 2.925 -0.445", "H -1.305 2.836 -2.689", "H -0.172 -2.326 -2.266", "H -0.073 0.283 -1.393", "H 2.470 -2.591 1.504", "H 2.332 -0.336 1.083", "H 1.086 -1.899 1.594", "H 1.081 -1.603 -1.714", "H 1.403 0.892 0.859", "H 2.172 0.186 -0.695"], "the products' complex": ["O 1.275 3.407 0.556", "Si 0.733 1.879 0.169", "O 1.778 0.738 -0.490", "O -0.871 1.435 0.427", "N -1.045 -1.052 1.681", "Si 0.391 -1.458 2.731", "F 1.080 1.354 1.756", "F 0.345 2.390 -1.451", "O -0.900 0.952 -3.418", "O 0.559 -1.106 -2.201", "O -1.035 -2.609 -0.616", "H -0.017 -0.499 -2.718", "H 2.248 0.218 0.179", "H -1.456 1.541 -0.336", "H -1.938 -1.151 2.182", "H 1.572 -1.426 1.854", "H 0.429 -0.489 3.838", "H 0.115 -2.825 3.217", "H 1.045 -0.494 -1.600", "H -1.020 -0.078 1.286", "H -1.854 0.942 -3.244", "H -0.525 1.549 -2.736", "H 1.221 4.040 -0.174", "H -0.608 -3.473 -0.512", "H -0.435 -2.090 -1.218", "H -1.088 -1.695 0.842"]}, "run_times": ["search by a learned potential (OrbMol-v2) plus a model of solvation (26 atoms): 933 s on 32 vCPUs (AMD EPYC).", "convergence of saddles, with the descents to their ends, by B3LYP-D4 in C-PCM water, in PySCF, 2 runs (26 atoms): 806 to 867 s each on 8 vCPUs (AMD EPYC, Intel Xeon).", "relaxation of the lowest candidates by B3LYP-D4 in C-PCM water, in PySCF, 3 runs (26 atoms): 374 to 516 s each on 8 vCPUs (AMD EPYC, Intel Xeon).", "vibrations by B3LYP-D4 in C-PCM water, in PySCF, 5 runs (26 atoms): 704 to 1,387 s each on 16 vCPUs (AMD EPYC, Intel Xeon).", "search by a learned potential (OrbMol-v2) plus a model of solvation, 2 runs (13 atoms): 157 to 159 s each on 16 vCPUs (AMD EPYC).", "relaxation of the lowest candidates by B3LYP-D4 in C-PCM water, in PySCF, 5 runs (2 to 13 atoms): 12 to 172 s each on 4 vCPUs (AMD EPYC).", "vibrations by B3LYP-D4 in C-PCM water, in PySCF, 5 runs (2 to 13 atoms): 7 to 272 s each on 4 vCPUs (AMD EPYC).", "search by a learned potential (OrbMol-v2) plus a model of solvation, 3 runs (2 to 8 atoms): 11 to 142 s each on 4 vCPUs (AMD EPYC).", "def2-TZVPD single points in PySCF, in four functionals in SMD water, and in ωB97M-V also in C-PCM and a vacuum, 10 runs (2 to 26 atoms): 11 to 1,181 s each on 4 vCPUs (AMD EPYC, Intel Xeon)."]}